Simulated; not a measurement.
{"formula": "Fe3S", "space_group": "I-4", "property": "magnetic ground state among collinear orders", "method": {"name": "r²SCAN", "program": "dft", "known_error": "On metals of V to Ni other than oxides and halides in our tests, it told rightly whether a magnet has a net moment or is an antiferromagnet in 82 of 96, made strong magnets' net moments 14% too large on average, and gave moments to 13 of 22 that have no magnetic order. Its competing phases and elements may have used any of our builds. Put on one zero, their energies agreed within 0.13 meV per atom in nine of ten, but about one magnetic run in fifty ended in another state."}, "notes": ["The moments are spins alone, and a site's is that within a sphere whose radius is about 0.4 of its atom's shortest bond.", "A label such as Fe1 counts that element's sites, in the structure's order.", "Moments that are too large can reverse the polarisation's sign, as they do in iron.", "In our tests r²SCAN made most magnetic metals' net moments too large, a few by over half. A weak moment can be several times too large, and even a large one may not be real.", "r²SCAN puts the magnetic metals Cr, Fe and Co too low in energy beside many of their compounds, so this crystal's energy above the hull may be too high."], "caution": "Some of these results are doubtful; see the notes after them.", "structure": {"cell": {"a": 9.036, "c": 4.81}, "sites": [["Fe", "8g", 0.0397, 0.1549, 0.2189], ["Fe", "8g", 0.082, 0.6025, 0.027], ["Fe", "8g", 0.1653, 0.7187, 0.4952], ["S", "8g", 0.0515, 0.2039, 0.7376]], "relaxed_in": "r²SCAN", "starting_structure": "a calculated one from the Materials Cloud three-dimensional crystals database, as copied in the data set Massive Atomic Diversity"}, "values": {"magnetic_order": "ferromagnetic", "kind_of_order_is_decided_in_this_method": true, "net_moment_μB_per_formula_unit": 8.42, "magnetisation_T": 2.0, "site_moments_μB": {"Fe1": 2.85, "Fe2": 2.95, "Fe3": 2.76, "S": 0.1}, "spin_polarisation_at_fermi_level_percent": -67, "list_of_orders": [{"order": "parallel spins", "energy_meV_per_magnetic_atom": 0}, {"order": "spins opposed in none of the Fe2–Fe2 pairs at 2.37 Å, none of the Fe1–Fe3 pairs at 2.51 Å, none at 2.55 Å, all at 2.58 Å, none of the Fe2–Fe3 pairs at 2.60 Å, none of the Fe3–Fe3 pairs at 4.28 Å, none of the Fe1–Fe2 pairs at 4.34 Å and all at 4.39 Å", "energy_meV_per_magnetic_atom": 151}, {"order": "spins opposed in half of the Fe2–Fe2 pairs at 2.37 Å, half of the Fe1–Fe3 pairs at 2.51 Å, none at 2.55 Å, none at 2.58 Å, none of the Fe2–Fe3 pairs at 2.60 Å, half of the Fe3–Fe3 pairs at 4.28 Å, half of the Fe1–Fe2 pairs at 4.34 Å and half at 4.39 Å", "energy_meV_per_magnetic_atom": 202}]}, "ground_state": {"method": "r²SCAN", "program": "dft", "energy_above_hull_meV_per_atom": 191}, "notes_on_the_results": {"notes": ["By their coarse meshes of k-points, the list's energies can be several meV off.", "The polarisation is averaged over about 0.1 eV, and is negative since it favours the minority spin.", "Another structure of this formula, one from the Materials Project in space group Pnma, lies 23 meV per atom below the crystal.", "The pairs that S bridges at over 140° are Fe–S–Fe at 4.43 to 4.81 Å (140 to 159°).", "This is the lowest state found from 24 collinear starts. The list's distances and energies, per Fe, are from rougher runs with fewer k-points, on the structure relaxed from parallel spins. With the two compared states relaxed and with the full k-points, the best other state lies 104 meV per Fe higher. The list leaves out further states, from +228 up.", "The best other state, which lay at +151 meV per Fe in the rougher runs, has relaxed into a structure that differs from the ground state's by a strain of up to 3.0% and shifts of up to 0.18 Å. A start with parallel spins that is relaxed from there reaches no clearly lower form."]}}